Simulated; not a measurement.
{"formula": "KPbPdF6", "space_group": "Imma", "property": "altermagnetism and spin splitting", "method": {"name": "r²SCAN", "program": "dft", "known_error": "Its classing of a given order agreed with a second analysis for all 137 antiferromagnets in our tests, so it is as sure as the calculated order and structure."}, "notes": ["The values leave out spin–orbit coupling.", "The remaining notes are on the crystal's structure and ground state.", "r²SCAN can choose the wrong magnetic order, or give one to a crystal that really has none."], "caution": "The crystal's structure or ground state is in some doubt; see the notes after the results.", "values": {"is_altermagnet": false, "largest_spin_moment_within_a_sphere_μB": 0.56, "best_other_order_less_best_altermagnet_meV_per_magnetic_atom": -0.8}, "structure": {"cell": {"a": 7.769, "b": 7.943, "c": 10.079}, "sites": [["K", "4e", 0, 0.25, 0.6623], ["Pb", "4c", 0.25, 0.25, 0.25], ["Pd", "4a", 0, 0, 0], ["F", "4e", 0, 0.25, 0.0787], ["F", "4e", 0, 0.25, 0.3916], ["F", "16j", 0.1762, 0.0418, 0.8653]], "relaxed_in": "r²SCAN", "starting_structure": "a calculated one from the Alexandria database"}, "ground_state": {"method": "r²SCAN", "program": "dft", "energy_above_hull_meV_per_atom": 49, "magnetic_order": "antiferromagnetic"}, "notes_on_the_results": {"notes": ["In the calculated order, spins are opposed in all of the Pd–Pd pairs at 3.97 Å. The real crystal's pattern can be another.", "It isn't an altermagnet, since a translation takes one spin's atoms to the other's, which makes the two spins' bands the same at every k-point. Of the orders that were searched, the best altermagnet lies 0.8 meV per Pd higher. That compares the best order of each sort on the structure and k-points of the search's rougher runs, and so leaves out what each gains by relaxing.", "The remaining notes are on the crystal's structure and ground state.", "Without a U, the gap in r²SCAN of a compound with moments on an open d shell can be several times too narrow."]}}